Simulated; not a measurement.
{"formula": "LaMgPd2Ge2", "space_group": "P-3m1", "property": "surface energy and work function", "of": {"face": "(1 0 -1 0)", "terminations": ["LaMg, with PdGe at 1.26 Å beneath it as cut", "PdGe, with PdGe at 1.26 Å beneath it as cut"]}, "method": {"name": "r²SCAN on a slab", "program": "dft", "known_error": "In our r²SCAN tests, work functions were 0.2 eV too low on average and up to 0.7 (37 faces of 16 crystals), and five elements' mean surface energies within 21% of measurement; compounds' are untested."}, "notes": ["The surface stress is rough: in our test on one face of a metal, it went from 0.8 to 1.9 N/m with the mesh and the thickness.", "The slab's two sides differ, so its energy and stress are their means, and any pair of numbers is in the order of the terminations.", "The slab is bare and stoichiometric. A learned potential (PET-OMat) chose its cut and starting positions, from which r²SCAN relaxed it, with its middle held. A reconstruction may have been missed, and no other thickness was tried."], "values": {"mean_surface_energy_J_per_m2": 1.33, "work_function_eV": [2.7, 4.52], "mean_tensile_surface_stress_averaged_over_directions_N_per_m": 0.4, "outer_atoms_move_out_from_slab_middle_A": [{"La": -0.36, "Mg": -0.2}, {"Pd": -0.24, "Ge": -0.17}]}, "structure": {"cell": {"a": 4.353, "c": 7.126}, "sites": [["La", "1a", 0, 0, 0], ["Mg", "1b", 0, 0, 0.5], ["Pd", "2d", "1/3", "2/3", 0.3392], ["Ge", "2d", "1/3", "2/3", 0.7213]], "relaxed_in": "r²SCAN", "starting_structure": "a calculated one from the Alexandria database", "slab": {"atoms": 24, "thickness_A": 15.1, "surface_cell": {"a": 4.35, "b": 7.13, "gamma": 90.0}}}, "ground_state": {"method": "r²SCAN", "program": "dft", "energy_above_hull_meV_per_atom": 13, "magnetic_order": "none"}, "notes_on_the_results": {"notes": ["The cut breaks 9.7 La–Ge (3.20 Å), 9.7 La–Pd (3.49 Å), 9.7 Mg–Ge (2.97 Å), 9.7 Mg–Pd (2.76 Å) and 6.4 Pd–Ge (2.55 Å) bonds per nm², for the two new faces together.", "Another cut of this face gives 1.38 J/m², as the mean of its two sides.", "Another cut of this face gives 1.41 J/m²."]}, "run_times": {"this_property": ["The learned potential PET-OMat, first guess at the structure, which DFT may not use (6 atoms): 8 s on 4 vCPUs (AMD EPYC).", "The learned potential PET-OMat, screening and relaxations of candidate slabs, 3 runs (at most 112 atoms): from 28 s (1 face) to 4.0 min (12 faces) on 16 vCPUs (AMD EPYC), summing to 5.2 min.", "r²SCAN relaxation in a fixed cell, 6 runs (cell with vacuum): from 9 s (12 atoms, 81 k-points, 4 steps) to 98 s (48 atoms, 27 k-points, 7 steps) on 16 vCPUs, summing to 5.3 min.", "r²SCAN single point, 8 runs: from 25 s (24 atoms, 104 k-points, cell with vacuum) to 92 s (48 atoms, 52 k-points, cell with vacuum) on 16 vCPUs (AMD EPYC), summing to 5.8 min.", "r²SCAN single point, 4 runs: from 32 s (6 atoms, 1,690 k-points) to 3.7 min (6 atoms, 1,872 k-points) on 4 vCPUs (Intel Xeon), summing to 7.5 min.", "Together these used 4.9 vCPU-hours.", "These runs were for 6 cuts of its faces together."]}}